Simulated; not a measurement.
{"property": "adsorption energy", "adsorbate": "GaEt3", "adsorbate_name": "triethylgallium", "adsorbate_formula": "C6H15Ga", "surface": "bare Cu(111)", "series": ["Adsorption of compounds of Ga on bare Cu(111), changing the ligands", "Adsorption of the compounds MEt3 on bare Cu(111), changing the central atom M", "Adsorption of GaEt3 on the close-packed faces of bare metals, changing the metal", "Adsorption of GaEt3 on the metals, nitrides and oxides that meet in selective deposition, changing the surface"], "definition": "The energy of the slab with one adsorbate, less those of the relaxed clean slab and the free adsorbate, so that a negative one means binding. It has no zero-point, thermal or spin–orbit term.", "method": "Plane-wave PAW DFT, with a dipole correction and Gaussian smearing of 0.2 eV, extrapolated to none. r²SCAN+rVV10 relaxed the slabs at a cutoff of 570 eV with a shifted 2×2 mesh, and their energies are single points with a shifted 4×4 mesh. rev-vdW-DF2 and vdW-DF2 each relaxed the lowest structure and its references again, with no search of its own (so a looser form may be lower in it) and with the slab scaled to its own lattice, at 510 eV (570 for vdW-DF2). The free adsorbate is in a box, at Γ with 0.01 eV of smearing, relaxed from a conformer that the learned potential OrbMol chose. The DFT code's cutoffs are the middle of a smooth edge, and its single points have its search for lower electronic states. The slab's runs have no spin.", "slab": "The slab was cut from the bulk crystal, with 4 atomic layers. The lowest 2 are held at the bulk's places. Its cell has 64 Cu, and one adsorbate on one side, which is 1.14 per nm².", "search": "The learned potential PET-MAD with D3 and another learned potential proposed poses from 240 starts and 48 further moves. DFT took a few steps in 10 trials, and went on to relax 4. The search was for the whole molecule, and didn't look for its reactions, whose products may lie much lower. Starts were put in contact, so a barrier may lie between the gas and a structure here.", "known_errors": "Against 16 measured energies of NH₃ and small organic molecules on Cu, Ag, Au and Pt, r²SCAN+rVV10 failed our check. It missed them by 0.22 eV on average (31% of their mean), always binding too strongly, and changes between like cases by 0.22 eV (42%). The other methods' errors in the energies were 11% in rev-vdW-DF2, 34% in vdW-DF2 and 55% in RPBE (4 cases). None of those adsorbates had Ga. Against the RPA on its own structures, on Cu, Ru, Mo and TiN, r²SCAN+rVV10 bound molecules more strongly by 0.42 eV on average (44%, in 38 cases), and atoms and radicals by 0.45 eV (12%, in 17). rev-vdW-DF2 did so by 21% and 13%. In 70 random cases, two searches that were at least as thorough as this one differed by over 0.05 eV in five (by up to 1.2 eV, or about 50%), and in a sixth only one of them found a minimum with the molecule whole. So a lower structure is missed in a few per cent or more. In 25 cases, 1.3 to 2 times the area moved the energy by 0.02 eV on average (1%), and 0.19 at most. On ten metallic faces two more held layers moved CO's and O's energies by 0.06 eV on average (2%), and by 0.13 at most.", "adsorption_energy_eV": {"r²SCAN+rVV10": -1.29, "rev-vdW-DF2": -0.94, "vdW-DF2": -0.68}, "agreement": "The 3 functionals agree on the sign. They span 0.61 eV, or 47% of r²SCAN+rVV10's value.", "log10_of_the_desorption_rate_per_s": {"about": "Only an estimate, which takes the binding energy for the barrier. Its prefactor of 1e16 per second is assumed, and could be off by two or three powers of ten. Each 0.1 eV of error in the energy is about another, and r²SCAN+rVV10 mostly binds too strongly, so the true rate is probably higher, and may lie outside the range. A reaction may come first.", "150 °C": {"r²SCAN+rVV10": 1, "range_over_the_functionals": [1, 8]}, "300 °C": {"r²SCAN+rVV10": 5, "range_over_the_functionals": [5, 10]}}, "in_r²SCAN+rVV10": {"geometry": {"about": "A bond here is a distance within 0.4 Å of the sum of two covalent radii, or 0.3 Å with H.", "binding": "Its Ga is bonded to 3 Cu of the surface, in a hollow with an atom of the next layer beneath it.", "bonds_to_the_surface": {"adsorbate Ga (which had bonds to 3 C) to surface Cu": {"ang": [2.66, 2.68, 2.69], "bond_index_ICOBI": [0.2, 0.2, 0.18]}}, "height_of_its_lowest_Ga_over_the_outermost_Cu_ang": 2.3, "its_most_changed_bonds_free_and_adsorbed_ang": {"Ga–C": [[1.971, 2.028], [1.971, 2.024], [1.971, 2.022]], "C–H": [[1.092, 1.104], [1.092, 1.104], [1.092, 1.104], [1.097, 1.1]]}, "angles_free_and_adsorbed_deg": {"at its bonded Ga": [[119.9, 120.0, 120.0], [111.4, 111.7, 111.7]]}, "largest_move_in_the_slab_but_for_H_ang": {"Cu": 0.07}, "shortest_distance_to_its_periodic_images_ang": 3.92}, "parts_of_the_energy_eV": {"straining_the_slab": 0.03, "straining_the_adsorbate": 0.54, "between_its_periodic_images_without_the_slab": -0.02, "joining_the_two_in_those_shapes": -1.84}, "rVV10's_term_within_the_whole_eV": -0.76, "bader_charges_e": {"net_on_the_adsorbate's_atoms": -0.2, "at_its_closest_bonds_before_and_after": {"adsorbate Ga (which had bonds to 3 C)": [1.26, 1.06], "surface Cu": [-0.03, -0.01]}}, "dipole_of_the_free_adsorbate_debye": 0.01, "work_function_clean_and_covered_eV": [4.93, 4.38], "d_band_centre_of_the_clean_site_from_the_fermi_level_eV": {"Cu": -2.61}, "other_relaxed_structures": [{"binding": "Its Ga is bonded to 3 Cu of the surface, in a hollow with no atom of the next layer beneath it.", "closest_bonds": ["adsorbate Ga (which had bonds to 3 C) to surface Cu, 2.67 Å", "adsorbate Ga (which had bonds to 3 C) to surface Cu, 2.67 Å"], "energy_from_the_same_zero_eV": -1.29}, {"binding": "Its Ga is bonded to 3 Cu of the surface; 1 of its C is bonded to 1 Cu of the surface.", "closest_bonds": ["adsorbate Ga (which had bonds to 3 C) to surface Cu, 2.60 Å", "adsorbate Ga (which had bonds to 3 C) to surface Cu, 2.60 Å"], "energy_from_the_same_zero_eV": -1.27}], "structure": {"about": "In Å, from the slab's nearest atom, with z along the outward normal.", "cell_ang": [[10.07, 0.0, 0.0], [-5.035, 8.721, 0.0], [0.0, 0.0, 27.0]], "adsorbate": ["Ga 2.56 -1.50 2.31", "C 1.85 -4.27 3.16", "C 1.24 -2.89 2.95", "H 1.13 -4.99 3.56", "H 2.22 -4.71 2.21", "H 2.71 -4.25 3.83", "H 0.93 -2.47 3.91", "H 0.32 -2.96 2.36", "C 5.30 -0.67 3.15", "C 4.44 -1.91 2.92", "H 4.86 0.00 3.89", "H 6.31 -0.92 3.49", "H 5.43 -0.08 2.23", "H 4.98 -2.64 2.30", "H 4.26 -2.43 3.87", "C 0.49 0.49 3.13", "C 1.98 0.37 2.86", "H -0.11 0.26 2.23", "H 0.16 -0.21 3.89", "H 0.20 1.50 3.44", "H 2.55 0.50 3.79", "H 2.33 1.19 2.21"], "nearest_atoms_of_the_slab": ["Cu 0.00 0.00 0.00", "Cu 2.54 -4.38 0.00", "Cu 5.07 0.01 0.00", "Cu 2.53 0.00 0.07", "Cu 3.80 -2.18 0.05", "Cu 1.28 -2.19 0.05", "Cu 1.28 2.20 -0.02", "Cu 6.33 -2.19 -0.02", "Cu 0.01 -4.37 -0.02", "Cu 3.80 2.19 -0.01", "Cu 5.06 -4.37 -0.01", "Cu -1.24 -2.19 -0.01", "Cu 1.28 -6.54 -0.01", "Cu 7.57 0.00 -0.01", "Cu -1.24 2.18 -0.01", "Cu 2.54 4.36 0.00"]}}, "as_the_other_functionals_relaxed_it": {"rev-vdW-DF2": {"lattice_longer_by_percent": 1.3, "bond_from_its_Ga_to_Cu_ang": 2.78}, "vdW-DF2": {"lattice_longer_by_percent": 5.4, "binding": "No atom of it is within bonding distance of the surface, and it has no ordinary hydrogen bond.", "distance_from_its_H_to_Cu_ang": 2.72}}, "orbital_levels_from_the_vacuum_eV": {"about": "An empty level within 1.2 eV of the vacuum is left out.", "r²SCAN+rVV10": {"free_adsorbate": {"highest_filled": -5.84}}}, "runs_below": "They are those on the slab with its adsorbate, and any that ran out of memory. The references' had like inputs, and are left out with their warnings. The first steps were stopped after six on purpose, which the DFT code can call a failure.", "run_times": ["relaxations with a learned potential, and not DFT (86 atoms): 25 s on one shared H100.", "search for poses with the learned potential PET-MAD-S 1.6.0 and D3 (86 atoms): 2,071 s on 16 vCPUs (AMD EPYC).", "r²SCAN+rVV10 first steps from several poses in the DFT code, 3 runs (86 atoms): 612 to 1,149 s each on 8 vCPUs (AMD EPYC).", "r²SCAN+rVV10 relaxation, 4 runs (86 atoms): 119 to 916 s each on 8 vCPUs (AMD EPYC).", "r²SCAN+rVV10 single point, 4 runs (86 atoms): 362 to 676 s each on 16 vCPUs (AMD EPYC).", "rev-vdW-DF2 relaxation (86 atoms): 566 s on 8 vCPUs (AMD EPYC).", "rev-vdW-DF2 single point (86 atoms): 80 s on 16 vCPUs (AMD EPYC).", "vdW-DF2 relaxation (86 atoms): 253 s on 8 vCPUs (AMD EPYC).", "vdW-DF2 single point (86 atoms): 117 s on 16 vCPUs (Intel Xeon)."]}